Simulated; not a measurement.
{"formula": "Y6CoIr", "space_group": "Pmc2_1", "property": "a calculation that gave no result", "of": {"calculation": "the spins' linear response", "settings": {"transition": "Néel", "functional": "r2SCAN"}}, "method": {"name": "the spins' linear response, for the crystal as relaxed in r²SCAN", "program": "dft"}, "notes": ["The remaining notes are on the crystal's structure and ground state.", "r²SCAN puts the magnetic metals Cr, Fe and Co too low in energy beside many of their compounds, so one that has been made can seem unstable, most of all where that element is among its competing phases.", "r²SCAN can give a metal moments that are too large, or that the real one lacks, and can choose the wrong order."], "structure": {"cell": {"a": 9.387, "b": 6.409, "c": 7.141}, "sites": [["Y", "2a", 0, 0.1162, 0], ["Y", "2b", 0.5, 0.3843, 0.0825], ["Y", "4c", 0.1819, 0.4274, 0.3704], ["Y", "4c", 0.3144, 0.0712, 0.7177], ["Co", "2a", 0, 0.2899, 0.6573], ["Ir", "2b", 0.5, 0.2086, 0.4293]], "relaxed_in": "r²SCAN", "starting_structure": "a guess, made by putting other elements into another crystal's structure, and relaxing or resizing it with learned potentials"}, "ground_state": {"method": "r²SCAN", "program": "dft", "energy_above_hull_meV_per_atom": 18, "magnetic_order": "antiferromagnetic"}, "notes_on_the_results": {"notes": ["The calculation in r²SCAN gave no ordering temperature. The response couldn't be completed, as happens where a moment dies on the finer mesh or the state is unstable, so there are no values."]}, "run_times": {"this_calculation": ["r²SCAN single point (16 atoms, 36 k-points, spin-polarised, light settings): 65 s on 4 vCPUs (AMD EPYC).", "r²SCAN single point with exchange couplings, stopped by an error (16 atoms, 256 k-points, spin-polarised): 12 min on 32 vCPUs (Intel Xeon).", "Together these used 6.6 vCPU-hours."]}}